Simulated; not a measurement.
{"material": "amorphous SiO₂/largely crystalline HfO₂ with an oxide layer of Sm", "family": "dipole layers between amorphous silica and largely crystalline hafnia", "design": {"dopant": "Sm", "codopant": null, "share": 50}, "added_cations_1e14_per_cm2": {"Sm": 7.26}, "method": "Learned potentials made this structure. NEP89 quenched the two films, and PET-MAD relaxed them, and then, with every mass set to 25 u, melted the middle of the stack at 5000 K, held it at 3200 K for 4.5 ps, cooled it to 1400 K in 9 ps and then to 100 K, and relaxed it. r²SCAN in our DFT code at 500 eV (PAW, Γ point, dipole correction) then relaxed it for up to 12 steps, towards 0.12 eV/Å. Atoms tagged 0 stayed where the potentials put them, and those tagged 2 moved as one body. The undoped stacks' and crystalline oxides' values were calculated beforehand in our DFT code, with the same PAW files. A threshold shift is the vacuum step of a blank, which is the same stack with a layer of HfO₂, less this stack's. The learned potential is poor for open 4f shells, so it melted Y in place of Sm, and only the DFT relaxation tells the two apart. There Sm is trivalent, with its 4f electrons held in the core, so their levels are left out of the gap.", "check_against_measurements": "This method missed its check: for six elements, differences between mean shifts were 0.32 V off, where 0.25 was allowed and predicting no change gives 0.44. That supports a large change's direction, and not its size. The other quantities are unchecked. No measured shift was compared for Sm.", "limits": "There is no silicon channel, gate metal or fixed charge, and the layer was put at the interface by hand. The potentials have no explicit long-range electrostatics. PET-MAD's energies favour large dipoles more than r²SCAN's do, so it probably exaggerates differences between layers. The slab's free faces can set its gap. The melt's height is fixed by an assumed volume for each oxide, which the added thickness mostly repeats.", "note": "This is one small glass. Its step scatters from glass to glass by 0.6 to 1.2 V, depending on the layer, so only the mean of many is a prediction. A state's shares are as our DFT code divides it among the atoms, and another division would give other shares.", "caution": "Some of these results are doubtful; see the notes after them.", "zero_of_the_shifts": "The blank only adds HfO₂ to HfO₂, which should shift nothing, yet its vacuum step lies 0.26 ± 0.05 V from that of the stack with no layer, for an unknown cause. So the zero of these shifts is unsure by about that much, and those from the blank were mostly more negative than the measured ones.", "threshold_shift_of_all_cells_V": {"mean": -0.612, "standard_error": 0.08, "cells": 127, "mean_from_the_stack_with_no_layer": -0.344}, "r2SCAN": {"vacuum_step_hafnia_less_silica_eV": -0.762, "slab_gap_eV": 3.977, "highest_filled_state_shares": {"Si": 0.02, "O": 0.94, "Hf": 0.01, "Sm": 0.03}, "lowest_empty_state_shares": {"Si": 0.01, "O": 0.46, "Hf": 0.39, "Sm": 0.14}, "threshold_shift_V": -0.657, "largest_force_left_eV_per_angstrom": 0.488, "dopants": {"Sm": {"effective_coordination_number": 5.28, "oxygen_bond_angstrom": 2.345, "share_of_its_oxygens_on_Si": 0.41, "share_of_its_oxygens_on_Hf": 0.65}}, "Si_O_Si_bridges": 41, "oxygens_on_one_Si": 14, "O_O_bonds": 0}, "structure_from_the_learned_potentials": {"cell_angstrom": [10.5, 10.5, 29.0], "elements": "Si O O Si Si Si Si O O Si Si O Si O O O O O O Si O O Si O O O O Si O Si O Si O O O O O O Si O O O Si O Si O Si Si O Si O Si Si O O Si O O O O O O O Si O Si O O O O O O O O O Hf Hf Hf O O O Hf O Hf O Hf O Hf Hf Hf O O O Hf O O Hf Hf O O Hf Hf O O O Hf O O Hf O O Hf O O O O O Hf Hf O O Hf O O Hf O O Hf Hf O O O O O O O O O O O Hf O O O Sm O O Sm O Sm O O O Sm O Sm O Sm Sm O Sm O O O", "tags": "00011000001101010111011001100101111101110100111110001101111001001010101012121222221222212211211211212121112211121121212211221222211121121121112211111111111111111111", "positions_angstrom": [[0.76, 0.581, 5.743], [4.452, 4.374, 7.909], [8.65, 3.185, 6.632], [1.127, 1.732, 15.145], [9.614, 4.386, 10.448], [4.683, 7.5, 6.442], [5.706, 1.906, 5.835], [0.191, 9.733, 6.449], [2.17, 0.05, 5.09], [8.631, 1.666, 6.043], [6.369, 6.68, 10.333], [4.97, 6.248, 9.676], [9.533, 9.768, 7.592], [4.156, 1.407, 17.841], [4.379, 6.017, 5.829], [0.346, 3.722, 11.228], [1.183, 1.844, 6.668], [1.317, 0.121, 11.183], [8.201, 3.653, 10.905], [8.824, 0.492, 13.16], [5.341, 3.475, 5.57], [5.477, 9.941, 9.154], [4.18, 2.442, 10.881], [3.704, 10.429, 7.345], [3.813, 7.754, 7.798], [2.885, 9.781, 13.237], [9.613, 5.964, 10.837], [9.352, 4.511, 7.235], [2.787, 3.875, 5.932], [3.874, 2.153, 16.404], [4.206, 8.718, 5.452], [6.849, 3.937, 11.71], [10.148, 9.909, 9.139], [5.687, 2.883, 11.275], [9.299, 1.99, 13.589], [7.204, 0.635, 13.435], [7.197, 1.58, 5.292], [6.601, 5.597, 11.516], [3.173, 4.403, 9.005], [5.37, 9.811, 16.268], [8.646, 0.603, 7.285], [3.487, 3.886, 10.516], [1.56, 3.396, 6.879], [2.054, 3.38, 8.424], [3.675, 7.12, 9.263], [2.673, 1.426, 15.632], [10.175, 6.925, 12.021], [2.204, 0.544, 12.478], [3.668, 8.318, 10.397], [7.62, 7.162, 7.591], [9.89, 1.242, 5.049], [4.726, 0.668, 8.375], [5.097, 9.273, 10.596], [1.293, 1.413, 13.525], [8.622, 8.436, 7.588], [10.392, 9.876, 10.769], [7.4, 6.728, 9.126], [4.059, 1.545, 9.553], [0.172, 0.936, 16.132], [9.582, 4.357, 8.832], [0.354, 4.46, 6.6], [0.051, 8.35, 11.309], [4.675, 0.869, 5.115], [4.265, 4.461, 6.284], [9.2, 0.104, 11.602], [3.661, 10.243, 5.72], [2.564, 5.932, 9.206], [8.454, 5.859, 7.006], [1.119, 6.357, 12.634], [5.608, 1.663, 7.452], [4.966, 10.304, 11.759], [6.298, 7.531, 6.704], [4.384, 7.33, 17.827], [6.503, 1.548, 23.948], [6.751, 6.599, 17.943], [5.065, 1.547, 22.423], [5.939, 7.876, 16.295], [10.32, 5.042, 22.418], [6.177, 10.296, 22.136], [8.948, 5.041, 23.887], [3.651, 6.802, 21.943], [10.315, 1.546, 22.42], [0.937, 3.379, 15.101], [5.062, 8.548, 22.428], [3.649, 10.3, 21.94], [7.65, 10.295, 23.52], [8.909, 3.287, 21.935], [5.559, 6.944, 19.503], [7.653, 6.794, 23.521], [7.654, 3.292, 23.518], [10.244, 1.443, 20.326], [9.425, 6.043, 17.907], [3.692, 8.552, 23.9], [9.575, 3.237, 19.706], [5.266, 1.892, 15.543], [8.903, 6.797, 21.936], [4.039, 10.416, 19.676], [7.711, 4.886, 17.429], [1.251, 8.547, 23.948], [10.198, 5.13, 20.375], [2.4, 6.797, 23.525], [9.305, 9.772, 16.173], [6.186, 3.295, 22.127], [7.714, 1.802, 19.928], [7.77, 4.705, 19.667], [6.368, 3.244, 19.803], [0.937, 3.294, 22.127], [6.509, 5.043, 23.948], [6.199, 0.896, 17.23], [7.849, 8.304, 16.093], [1.012, 3.456, 18.815], [2.402, 3.294, 23.522], [5.063, 5.002, 20.171], [4.786, 8.596, 20.349], [0.929, 6.796, 22.134], [2.031, 6.009, 17.103], [0.927, 10.298, 22.134], [9.11, 6.794, 19.76], [2.398, 10.298, 23.524], [8.944, 8.546, 23.891], [0.536, 8.824, 16.998], [2.328, 7.984, 17.175], [3.693, 1.547, 23.897], [3.658, 3.293, 21.939], [3.699, 5.518, 15.835], [6.178, 6.797, 22.137], [1.256, 5.044, 23.948], [10.314, 8.547, 22.42], [5.069, 5.044, 22.424], [8.238, 4.744, 15.525], [9.057, 6.944, 13.162], [10.204, 8.459, 20.213], [8.9, 10.297, 21.934], [3.19, 5.277, 13.95], [4.902, 1.813, 20.324], [6.504, 8.546, 23.951], [5.646, 5.838, 15.684], [2.67, 9.298, 18.666], [1.251, 1.55, 23.949], [7.432, 8.064, 19.965], [7.907, 10.146, 19.94], [9.113, 3.375, 17.76], [3.697, 5.045, 23.893], [8.943, 1.541, 23.893], [2.867, 3.029, 19.791], [6.38, 3.182, 17.8], [3.523, 3.704, 16.709], [2.921, 7.502, 13.254], [6.226, 8.147, 10.983], [5.345, 10.203, 13.927], [6.118, 10.341, 18.946], [9.004, 10.146, 18.363], [5.711, 8.017, 14.176], [7.732, 2.611, 14.81], [3.184, 7.64, 15.388], [7.281, 6.165, 13.962], [3.21, 1.865, 12.077], [1.539, 3.967, 12.931], [0.403, 4.493, 17.037], [2.363, 1.035, 19.883], [0.668, 10.256, 19.112], [7.864, 0.836, 16.219], [6.911, 3.995, 13.306], [9.43, 9.88, 14.187]]}, "structure_after_r2SCAN": {"cell_angstrom": [10.5, 10.5, 29.0], "elements": "Si O O Si Si Si Si O O Si Si O Si O O O O O O Si O O Si O O O O Si O Si O Si O O O O O O Si O O O Si O Si O Si Si O Si O Si Si O O Si O O O O O O O Si O Si O O O O O O O O O Hf Hf Hf O O O Hf O Hf O Hf O Hf Hf Hf O O O Hf O O Hf Hf O O Hf Hf O O O Hf O O Hf O O Hf O O O O O Hf Hf O O Hf O O Hf O O Hf Hf O O O O O O O O O O O Hf O O O Sm O O Sm O Sm O O O Sm O Sm O Sm Sm O Sm O O O", "tags": "00011000001101010111011001100101111101110100111110001101111001001010101012121222221222212211211211212121112211121121212211221222211121121121112211111111111111111111", "positions_angstrom": [[0.76, 0.581, 5.743], [4.452, 4.374, 7.909], [8.65, 3.185, 6.632], [0.582, 1.968, 14.894], [9.604, 4.443, 10.431], [4.683, 7.5, 6.442], [5.706, 1.906, 5.835], [0.191, 9.733, 6.449], [2.17, 0.05, 5.09], [8.631, 1.666, 6.043], [6.338, 6.686, 10.317], [4.929, 6.245, 9.691], [9.533, 9.768, 7.592], [3.705, 1.502, 17.684], [4.379, 6.017, 5.829], [0.368, 3.767, 11.114], [1.183, 1.844, 6.668], [1.304, 0.236, 11.135], [8.203, 3.733, 10.922], [8.646, 0.604, 12.812], [5.341, 3.475, 5.57], [5.474, 9.933, 9.133], [4.215, 2.496, 10.858], [3.704, 10.429, 7.345], [3.813, 7.754, 7.798], [2.779, 9.987, 13.303], [9.605, 6.03, 10.791], [9.352, 4.511, 7.235], [2.787, 3.875, 5.932], [3.289, 2.288, 16.324], [4.206, 8.718, 5.452], [6.872, 3.996, 11.764], [10.248, 9.912, 9.053], [5.692, 2.985, 11.26], [9.33, 2.015, 13.219], [7.072, 0.894, 12.968], [7.197, 1.58, 5.292], [6.591, 5.652, 11.524], [3.16, 4.414, 8.987], [5.006, 9.97, 16.216], [8.646, 0.603, 7.285], [3.466, 3.922, 10.51], [1.56, 3.396, 6.879], [2.054, 3.38, 8.424], [3.639, 7.112, 9.249], [1.882, 1.648, 15.866], [10.288, 6.984, 11.925], [2.156, 0.683, 12.443], [3.63, 8.313, 10.374], [7.62, 7.162, 7.591], [9.89, 1.242, 5.049], [4.726, 0.668, 8.375], [5.054, 9.269, 10.564], [1.271, 1.638, 13.421], [8.622, 8.436, 7.588], [10.436, 9.924, 10.671], [7.366, 6.734, 9.114], [4.088, 1.583, 9.541], [-0.625, 1.304, 15.733], [9.582, 4.357, 8.832], [0.354, 4.46, 6.6], [0.14, 8.416, 11.214], [4.675, 0.869, 5.115], [4.265, 4.461, 6.284], [9.134, 0.113, 11.325], [3.661, 10.243, 5.72], [2.53, 5.933, 9.162], [8.454, 5.859, 7.006], [1.243, 6.4, 12.422], [5.608, 1.663, 7.452], [4.805, 10.293, 11.7], [6.298, 7.531, 6.704], [3.958, 7.321, 17.625], [5.892, 1.782, 23.659], [6.44, 7.038, 17.881], [4.454, 1.781, 22.134], [5.495, 8.067, 16.115], [9.71, 5.276, 22.129], [5.567, 10.53, 21.847], [8.337, 5.275, 23.598], [3.041, 7.036, 21.654], [9.704, 1.78, 22.131], [0.394, 3.608, 14.778], [4.452, 8.782, 22.139], [3.039, 10.534, 21.651], [7.04, 10.529, 23.232], [8.299, 3.521, 21.646], [5.067, 7.186, 19.355], [7.042, 7.028, 23.232], [7.043, 3.526, 23.23], [9.624, 1.673, 20.021], [8.891, 6.349, 17.67], [3.081, 8.786, 23.611], [9.013, 3.484, 19.347], [4.566, 1.984, 15.353], [8.292, 7.031, 21.647], [3.533, 10.671, 19.412], [7.11, 5.208, 17.124], [0.64, 8.781, 23.659], [9.588, 5.373, 20.085], [1.79, 7.031, 23.236], [8.806, 9.888, 15.86], [5.576, 3.529, 21.838], [7.158, 2.039, 19.45], [7.201, 4.977, 19.331], [5.824, 3.496, 19.553], [0.326, 3.528, 21.838], [5.898, 5.277, 23.659], [5.768, 1.226, 17.102], [7.443, 8.367, 15.689], [0.357, 3.693, 18.47], [1.792, 3.528, 23.233], [4.51, 5.22, 19.907], [4.199, 8.808, 20.063], [0.319, 7.03, 21.846], [1.619, 6.287, 16.877], [0.317, 10.532, 21.845], [8.448, 7.031, 19.482], [1.788, 10.532, 23.235], [8.333, 8.78, 23.602], [0.127, 9.11, 16.59], [1.916, 8.242, 16.884], [3.083, 1.781, 23.608], [3.048, 3.527, 21.65], [3.461, 5.686, 15.956], [5.568, 7.031, 21.848], [0.646, 5.278, 23.659], [9.704, 8.781, 22.131], [4.459, 5.278, 22.135], [8.209, 5.128, 15.424], [9.242, 7.079, 13.135], [9.544, 8.743, 19.922], [8.289, 10.531, 21.645], [3.156, 5.443, 14.06], [4.398, 2.059, 20.062], [5.893, 8.78, 23.662], [5.504, 5.89, 15.766], [2.218, 9.491, 18.385], [0.64, 1.784, 23.66], [6.846, 8.39, 19.88], [7.423, 10.356, 19.659], [8.473, 3.583, 17.388], [3.086, 5.279, 23.604], [8.333, 1.775, 23.604], [2.329, 3.378, 19.402], [5.78, 3.443, 17.542], [3.063, 3.864, 16.75], [3.121, 7.706, 13.118], [6.186, 8.154, 10.969], [5.248, 10.621, 13.905], [5.62, 10.559, 18.744], [8.404, 10.328, 17.964], [5.395, 8.13, 14.006], [8.123, 2.804, 14.825], [3.117, 7.854, 15.333], [7.293, 6.508, 13.865], [3.261, 1.921, 12.063], [1.673, 4.091, 12.771], [-0.179, 4.926, 16.658], [1.859, 1.297, 19.581], [0.155, 10.506, 18.787], [7.2, 0.894, 15.769], [6.946, 4.088, 13.348], [9.076, 9.957, 13.895]]}, "notes_on_the_results": {"known_limit": "Where our DFT code holds a lanthanide's 4f shell in the core, it uses pslibrary's PAW files with an added f projector. That projector was set by agreement with VASP, so a repeat in VASP isn't wholly independent. "}, "run_times": ["melt and quench of 2 cells with the learned potential PET-MAD, 64 runs (164 atoms): 2,172 to 5,386 s each on 4 vCPUs (AMD EPYC, Intel Xeon).", "r²SCAN relaxation in our DFT code, 128 runs (164 atoms): 154 to 1,190 s each on 16 vCPUs (AMD EPYC, Intel Xeon).", "HSE06 single point in our DFT code, 4 runs (164 atoms): 457 to 624 s each on 16 vCPUs (AMD EPYC)."]}